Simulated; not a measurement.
{"formula": "Ca2Cu2Ga", "space_group": "Immm", "property": "orbital make-up of the electronic states", "method": {"name": "r²SCAN, with Löwdin's projections of the states", "program": "our DFT code", "known_error": "In our tests on 61 crystals, our DFT code and VASP agreed within 0.05 eV on a centre and 1 point on a share nine times in ten, but another choice of orbitals often changes a share by 10 to 60% of itself, and typically moves a centre by 0.1 eV, or by 0.3 for an early metal's d and 0.7 for a metal's p."}, "notes": ["Our DFT code projects the states on free atoms' orbitals, made orthogonal by Löwdin's method, and our own script averages over energy, so counts and shares are approximate.", "A shell's centre is the mean energy of the middle 80% of its filled states, over all its element's atoms, and its marks are the means around their 10% and 90% points. Its count includes its share of the bonds, so a formally empty shell has one too.", "Energies are from the Fermi level, and states are counted down to −12 eV, or −17 for Ga 4s and Ga 4p. A shell may have gaps between its marks, so its centre is a mean and needn't be a level. Weight in a distant band can pull a mark far out, and the centre too.", "Densities of states are of both spins, and are converged to about 5%, except beside narrow peaks and in dips. Those at the Fermi level are averaged over about 0.1 eV, so beside a steep edge they take in its tail.", "The rest of the states lies in shells that aren't named, such as most elements' outer s, or in no orbital, as between the atoms. Most metals' empty p shells aren't projected on, so their neighbours' counts and shares take in part of that weight.", "The empty d shell of Ca is projected on for the shares, and not for the counts.", "The d shell of Ca is wide enough to take in part of the neighbours' states, so its weight at the Fermi level can be too high."], "values": {"filled_shells": {"Cu 3d": {"electrons_per_atom": 9.8, "centre_eV": -3.08, "lower_mark_eV": -3.6, "upper_mark_eV": -2.4}, "Ga 4s": {"electrons_per_atom": 1.5, "centre_eV": -6.21, "lower_mark_eV": -7.7, "upper_mark_eV": -1.9}, "Ga 4p": {"electrons_per_atom": 3.4, "centre_eV": -1.96, "lower_mark_eV": -4.5, "upper_mark_eV": -0.3}}, "states_at_the_fermi_level_per_eV_per_atom": 0.42, "mean_states_per_eV_per_atom_in_ranges_from_the_fermi_level": {"−1.5 to 0 eV": 0.48, "−0.3 to 0 eV": 0.52, "0 to 0.3 eV": 0.4, "0 to 1.5 eV": 0.5}, "shares_at_the_fermi_level_percent": {"Ga 4p": 35, "Ca 3d": 34, "Cu 3d": 9, "Ga 4s": 1, "the rest": 21}, "states_at_the_fermi_level_per_eV_per_atom_of_its_element": {"Ca 3d": 0.36, "Cu 3d": 0.094, "Ga 4s": 0.026, "Ga 4p": 0.73}}, "structure": {"cell": {"a": 4.264, "b": 5.359, "c": 8.97}, "sites": [["Ca", "4i", 0, 0, 0.3058], ["Cu", "4g", 0, 0.2529, 0], ["Ga", "2b", 0, 0.5, 0.5]], "relaxed_in": "r²SCAN", "starting_structure": "a calculated one from the Materials Project"}, "ground_state": {"method": "r²SCAN", "program": "our DFT code", "energy_above_hull_meV_per_atom": 0, "magnetic_order": "none"}, "notes_on_the_results": {"notes": ["Within 1.5 eV of the Fermi level the density of states, per eV and atom and averaged over about 0.1 eV, is highest (0.70) at +1.35 eV. Within 1.5 eV of the Fermi level it is lowest (0.35) at the lower end of that range."]}, "run_times": {"this_property": ["Our DFT code, r²SCAN single point with density of states, 2 runs (5 atoms, 9×9×9 k-mesh, 17×17×17 k-mesh for the density of states): 14 to 17 s each on 16 vCPUs.", "Of these, the runs added for the analysis of the shells used 3.7 vCPU-minutes.", "Of these, the runs added for the analysis of the Fermi level used 4.5 vCPU-minutes."]}}